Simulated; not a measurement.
{"formula": "GeAsSe", "space_group": "Pnna", "property": "Seebeck coefficient against doping and temperature", "of": {"carriers": "holes"}, "method": {"name": "Boltzmann equation at a constant relaxation time, on HSE06's bands with spin–orbit coupling, as our own script fitted them to its levels and r²SCAN's", "program": "The DFT code and BoltzTraP2 26.3.1", "known_error": "In our only tests with gaps over 1 eV in r²SCAN, on three oxides and TiCoSb, whose gaps reach 2.2 eV, it fell short of all 14 measured coefficients, typically by a third. Our checks add no k-points between the lines that a note describes, so a value can occasionally be off by several times what they show, above all where many bands cross near an edge, as in a supercell."}, "notes": ["Each mass is that of one parabolic band with as many holes and the same conductivity or Seebeck coefficient.", "The values without an axis are for grains of all orientations side by side.", "While one sign of carrier conducts, the coefficient depends on how the relaxation time changes with energy, and not on its length. The second set of values has scattering in proportion to the density of states, which in doped crystals missed measurements by more, nearly always falling short, and sometimes had the wrong sign.", "The highest power factor is sought among the dopings of 10¹⁷ to 10²¹ per cm³ that give the coefficient the carriers' own sign, and leave the Fermi level within 0.5 eV of the gap.", "Doping only moves the Fermi level in the static crystal's bands, which is crude at 10²¹ per cm³. Phonon drag and polarons are left out, and whether the crystal can be so doped or so heated isn't calculated.", "The remaining notes are on the crystal's structure and ground state.", "The gap in r²SCAN+rVV10 is typically 20 to 30% too narrow, by our tests."], "values": {"net_doping_per_cm3": [1e+18, 1e+19, 1e+20, 1e+21], "seebeck_coefficient_microvolt_per_K": {"300 K": [664, 466, 274, 106], "600 K": [745, 547, 350, 157], "900 K": [778, 579, 381, 183]}, "seebeck_coefficient_with_scattering_by_density_of_states_microvolt_per_K": {"300 K": [576, 378, null, 73], "600 K": [697, 499, 304, 134], "900 K": [752, 554, 356, 169]}, "seebeck_coefficient_by_axis_microvolt_per_K": {"a": {"300 K": [634, 437, 245, 89], "600 K": [734, 536, 339, 157], "900 K": [781, 583, 385, 194]}, "b": {"300 K": [680, 482, 288, 106], "600 K": [747, 548, 350, 154], "900 K": [777, 579, 380, 181]}, "c": {"300 K": [671, 473, 281, 115], "600 K": [750, 552, 354, 160], "900 K": [776, 578, 379, 178]}}, "conductivity_over_relaxation_time_1e18_per_ohm_m_s": {"300 K": [0.017, 0.17, 1.6, 12], "600 K": [0.012, 0.12, 1.2, 10], "900 K": [0.0096, 0.096, 0.95, 8.6]}, "conductivity_over_relaxation_time_by_axis_1e18_per_ohm_m_s": {"a": {"300 K": [0.014, 0.14, 1.3, 7.6], "600 K": [0.008, 0.08, 0.78, 6.4], "900 K": [0.0064, 0.064, 0.63, 5.7]}, "b": {"300 K": [0.017, 0.17, 1.6, 14], "600 K": [0.012, 0.12, 1.2, 11], "900 K": [0.01, 0.1, 0.99, 9.0]}, "c": {"300 K": [0.02, 0.2, 2.0, 16], "600 K": [0.015, 0.15, 1.5, 13], "900 K": [0.012, 0.12, 1.2, 11]}}, "fermi_level_below_the_valence_band_top_eV": {"300 K": [-0.13, -0.07, -0.01, 0.07], "600 K": [-0.34, -0.22, -0.09, 0.04], "900 K": [-0.55, -0.37, -0.19, 0.0]}, "conductivity_mass_in_electron_masses": {"300 K": [1.7, 1.7, 1.8, 2.3], "600 K": [2.4, 2.4, 2.4, 2.8], "900 K": [2.9, 2.9, 3.0, 3.3]}, "seebeck_mass_in_electron_masses": {"300 K": [3.7, 3.8, 3.8, 3.9], "600 K": [3.5, 3.5, 3.5, 3.3], "900 K": [3.0, 3.0, 3.0, 2.8]}, "highest_power_factor_over_relaxation_time_1e10_W_per_m_K2_s": {"300 K": 16, "600 K": 26, "900 K": 29}, "doping_at_that_power_factor_per_cm3": {"300 K": 4e+20, "600 K": 7e+20, "900 K": 9e+20}, "seebeck_coefficient_at_that_power_factor_microvolt_per_K": {"300 K": 163, "600 K": 182, "900 K": 189}, "gap_of_these_bands_eV": 2.25}, "structure": {"cell": {"a": 5.085, "b": 10.188, "c": 11.907}, "sites": [["Ge", "4c", 0.25, 0, 0.2343], ["Ge", "4d", 0.7052, 0.25, 0.25], ["As", "8e", 0.0785, 0.5855, 0.8688], ["Se", "8e", 0.0716, 0.6566, 0.39]], "relaxed_in": "r²SCAN+rVV10", "starting_structure": "a measured one from the Crystallography Open Database"}, "ground_state": {"method": "r²SCAN+rVV10", "program": "dft", "energy_above_hull_meV_per_atom": 0, "magnetic_order": "none"}, "notes_on_the_results": {"notes": ["The bands are r²SCAN's, corrected by a fit to HSE06's own levels at 36 k-points. Near the edges the fit misses a point that is left out of it by about 5 meV, on average.", "The bands have a gap of 2.25 eV, against a gap of 1.81 eV in r²SCAN with spin–orbit coupling.", "Within 0.3 eV of their top, the valence bands have maxima at a point near k = (0.31, 0, 0) (2 valleys), at a point near k = (0.4, 0, 0.5) (2 valleys, 0.01 eV lower), at the zone-boundary point k = (0.5, 0, 0.5) (one valley, 0.03 eV lower), at the zone-boundary point k = (0, 0, 0.5) (one valley, 0.05 eV lower) and further off at other points. Here k is in the reciprocal axes of the conventional cell. Valleys with a barrier of under 15 meV between them count as one. Where two bands cross, the interpolation can make the crossing look like a valley.", "The sums count the calculated bands' states within 1.2 eV of the band edges, with BoltzTraP2's limit on the Fermi function's argument (fd._FD_XMAX) set to 60. For the second set, our script finds the mean squared velocity at each energy in bins of 0.005 meV, on up to eight randomly shifted k-meshes.", "BoltzTraP2 interpolated the bands from 508 k-points that symmetry leaves distinct, and misses further points near the edges by about 1 meV. The crystal's lattice planes lie up to 11.9 Å apart, so each k-point near a band edge was put on a line of 12 across the zone, at right angles to those planes. As a check, the sums were repeated with lines of half as many, and with a Fourier series that is smoother from one line to the next, each time with other random shifts. That changes the given tables of Seebeck coefficients and conductivities by 4% or less, with a coefficient's size taken as at least 86 μV/K and at most 500. Any that it changes by over 5%, or doesn't give, is null, as is an axis's coefficient wherever its conductivity is. So is any mass or power factor that rests on one, or itself changes by over 10%, or whose best doping isn't settled."]}, "run_times": {"this_property": ["r²SCAN single point (24 atoms, 16 k-points): 13 s on 4 vCPUs (AMD EPYC).", "r²SCAN single point (24 atoms, 72 k-points): 9 s on 16 vCPUs (AMD EPYC).", "r²SCAN single point with band energies, 3 runs (24 atoms, 16 k-points): from 11 s (bands at 36 k-points) to 13 s (bands at 52 k-points) on 16 vCPUs (AMD EPYC), summing to 36 s.", "r²SCAN+SOC single point with band energies, 16 runs (24 atoms, 16 k-points): from 33 s (bands at 6 k-points) to 4.0 min (bands at 42 k-points) on 16 vCPUs, summing to 28 min.", "Gaussian-process model of a hybrid's correction to the bands, 3 runs: 1 to 4 s each on 4 vCPUs, summing to 7 s.", "HSE06+SOC single point with band energies, 5 runs (24 atoms, 8 k-points, bands at 6 k-points, light settings): 14 to 16 min each on 8 vCPUs (AMD EPYC), summing to 75 min.", "BoltzTraP2, band interpolation and Boltzmann transport, 3 runs (24 atoms, 24 bands): from 26 s (508 irreducible k-points) to 34 s (436 irreducible k-points) on 4 vCPUs (AMD EPYC), summing to 93 s.", "BoltzTraP2, band interpolation and search for valleys (24 atoms, 24 bands, 219 irreducible k-points): 9 s on 4 vCPUs (AMD EPYC).", "Together these used 18 vCPU-hours."]}}